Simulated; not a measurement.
{"molecule": "CoF2Cl", "what": "How chlorodifluorocobalt ionises, takes up an electron and breaks into ions, in the gas", "formula": "ClCoF2", "about": "Each species is calculated as one molecule in vacuum, in its lowest form found. Molecules are chosen to fill series, and some have never been made.", "series": ["The ions of MF2Cl, in the gas", "The ions of CoClX2, in the gas", "The ions of CoF2X, in the gas", "The ions of CoFₙCl, in the gas", "The ions of CoF₃₋ₙClₙ, in the gas", "Ions by the loss of F from MF2Cl, in the gas", "Ions by the loss of X from CoClX2, in the gas", "Ions by the loss of F from CoF2X, in the gas", "Ions by the loss of F from CoF₃₋ₙClₙ, in the gas", "Ions by the loss of Cl from MF2Cl, in the gas", "Ions by the loss of Cl from CoClX2, in the gas", "Ions by the loss of X from CoF2X, in the gas", "Ions by the loss of Cl from CoFₙCl, in the gas", "Ions by the loss of Cl from CoF₃₋ₙClₙ, in the gas"], "method": {"program": "PySCF 2.15.1, with density fitting. Our own code converges most of its orbitals, by direct minimisation, moves the atoms, and does some of its sums in a faster order.", "structures": "Relaxed in ωB97X-D3(BJ) and def2-TZVP (def2-SVP on C and H past 12 atoms), with core potentials beyond Kr, and with diffuse s and p functions for an anion. Differences of its forces gave the harmonic vibrations. Hirshfeld's charges and spins rest on spherical, spin-restricted Hartree–Fock atoms in their ground configurations, with fractional fillings.", "search": "A neutral's shapes, conformers and spins were searched with the learned potential OrbMol-v2, and then with DFT. Each ion was relaxed in its likely spins, first in def2-SVP, from the neutral's structure, from forms that the potential proposed and, with up to 8 atoms, from stretched and bent ones. It's the lowest form that any start reached, even if its bonds changed. Other isomers weren't searched for, and may lie lower.", "energies": "Differences of single points on those structures, with all electrons and scalar relativity (X2C), in x2c-TZVPPall with diffuse s, p and d functions (on H, x2c-TZVPall with a diffuse s). Each electronic state is the lowest found in ωB97X-D3(BJ), and the other methods start from it. Open shells are unrestricted, and so is a singlet where that was found to lower it. The main method is ωB97M-V, whose VV10 term is added after convergence, and B2GP-PLYP is a double hybrid. Each species has the spin that is lowest in ωB97M-V, unless all three other functionals put another lower. PBE0, and r²SCAN more so, tend to spread a hole or an extra electron too widely, which makes such ions too stable. An anion counts only if it holds its electron, in ωB97M-V and at its own structure, since the energy of one that doesn't depends on the basis.", "CCSD(T)": "On BHandHLYP's determinant of the same state, in x2c-QZVPPall with diffuse s to f functions (on H, x2c-TZVPPall with diffuse s and p). The empty orbitals are cut to the natural ones with fillings over about 10⁻⁴, and MP2 adds the rest. The valence is correlated, with the outer core of groups 1 to 12 and the filled d shell of groups 13 and 14. It isn't extrapolated to a complete basis.", "shared_terms": "Every method's value includes the same spin–orbit shift, from two-component X2C with Boettger's screening, in a split-valence basis, with 30% exact and 70% non-collinear Slater exchange, whose spin part is scaled where a transition metal's spin would otherwise change. In tests that scaling itself lowered a state by up to 0.14 eV (2% of an ionisation energy), and which states had it isn't recorded. The shift can also miss much of a degenerate level's lowering, which matters most in small radicals of heavy metals. Adiabatic values and thresholds are for 0 K, with the same unscaled zero-point energies. Vertical ones have none. An affinity is positive where the anion lies below the neutral.", "neutrals_whose_search_was_refined_in_PBE0-D3(BJ)_in_dft": ["CoF2"]}, "checks_against_measurements": ["On 24 measured vertical ionisation energies of transition metals' compounds (d⁰ and d¹⁰ halides and oxides, metallocenes and two carbonyls), ωB97M-V is off by a mean of 0.22 eV (2.3%), which passes the limit of 5% that was set beforehand, as do its trends. It had no case like this one, so this counts as unchecked.", "On 23 measured adiabatic ionisation energies of transition metals' compounds (small oxides, carbonyls, Cp compounds and three monofluorides), ωB97M-V is off by a mean of 0.22 eV (2.9%), which passes the limit of 5% that was set beforehand, as do its trends. It had no case like this one, so this counts as unchecked.", "On 36 measured adiabatic electron affinities of transition metals' compounds (mostly oxides and carbonyls, with only two halides), ωB97M-V is off by a mean of 0.20 eV (9.8%), which passes the limit of 12% that was set beforehand, as do its trends. It had no case like this one, so this counts as unchecked.", "On 14 measured vertical detachment energies (two thirds of them of metal halides' closed-shell anions), ωB97M-V is off by a mean of 0.13 eV (2.7%), but that is too few to judge. It gave no value for 1 more. Its mean signed error is -2.0%, and its largest is 0.22 eV. Its differences between related molecules are 17% off, and 5 of the 5 that are clearly not zero have the right sign. The other methods' mean errors are PBE0-D3(BJ) 11.1% on 14, r²SCAN-D4 15.0% on 14, B2GP-PLYP-D3(BJ) 5.4% on 14, CCSD(T) 1.2% on 14.", "On 16 measured thresholds of dissociative ionisation (of halomethanes, three hydrides and three carbonyls), ωB97M-V is off by a mean of 0.25 eV (2.1%), which passes the limit of 3% that was set beforehand, as do its trends. It had no case like this one, so this counts as unchecked.", "Vertical affinities and the other thresholds have no check of their own."], "check_of_the_search": "120 of these molecules, of up to 25 atoms, were drawn at random and calculated again from other starts, with twice the search. Of 63 main-group ones, 59 kept their ionisation energies and adiabatic affinity within 0.05 eV (about 0.5% of an ionisation energy), and in 1 a value changed by over 0.2 eV or only one search found the ion. Of 57 with a transition metal, 54 kept their ionisation energies and adiabatic affinity within 0.05 eV (about 0.5% of an ionisation energy), and in none a value changed by over 0.2 eV or only one search found the ion.", "check_in_a_second_code": "Psi4 1.11 repeated ωB97M-V's single points for 56 small molecules drawn at random, from its own first guess and with no search for the electronic state. Of 99 adiabatic ionisation energies and affinities, 88 agree within 0.02 eV (about 0.2% of an ionisation energy, or 1% of an affinity), and 9 differ by over 0.1 eV. In 8 of those Psi4's total energies are the higher, as they would be if it stopped in a higher state. The median difference is 0.3 meV. ", "doubts": ["Some of these results are doubtful; see the notes after them."], "ionisation": {"vertical_ionisation_energy": {"eV": {"ωB97M-V": 12.26, "PBE0-D3(BJ)": 12.07, "r²SCAN-D4": 11.64, "B2GP-PLYP-D3(BJ)": 12.33, "CCSD(T)": 12.28}, "agreement": "They agree on its sign, and span 0.69 eV (6% of ωB97M-V's).", "of_which_eV": {"spin–orbit": 0.0}}, "adiabatic_ionisation_energy": {"eV": {"ωB97M-V": 11.9, "PBE0-D3(BJ)": 11.85, "r²SCAN-D4": 11.93, "B2GP-PLYP-D3(BJ)": 11.84, "CCSD(T)": 11.95}, "agreement": "They agree on its sign, and span 0.11 eV (1% of ωB97M-V's).", "of_which_eV": {"zero-point": -0.01, "spin–orbit": -0.02}}, "the_ion's_relaxation_from_the_neutral's_structure_in_ωB97M-V_eV": -0.34, "the_orbital_that_is_emptied_in_ωB97M-V": {"percent_on": {"Co 3d": 89, "Co 4s": 6}, "rms_radius_Å": 0.8, "without_that_electron_it_is_a": "sextet"}}, "attachment": {"vertical_electron_affinity": {"eV": {"ωB97M-V": 3.71, "PBE0-D3(BJ)": 3.53, "r²SCAN-D4": 3.09, "B2GP-PLYP-D3(BJ)": 3.8, "CCSD(T)": 3.75}, "agreement": "They agree on its sign, and span 0.71 eV (19% of ωB97M-V's).", "of_which_eV": {"spin–orbit": 0.0}}, "adiabatic_electron_affinity": {"eV": {"ωB97M-V": 4.15, "PBE0-D3(BJ)": 3.89, "r²SCAN-D4": 3.39, "B2GP-PLYP-D3(BJ)": 4.24, "CCSD(T)": 4.03}, "agreement": "They agree on its sign, and span 0.85 eV (20% of ωB97M-V's).", "of_which_eV": {"zero-point": 0.04, "spin–orbit": 0.01}}, "anion's_vertical_detachment_energy": {"eV": {"ωB97M-V": 4.68, "PBE0-D3(BJ)": 4.41, "r²SCAN-D4": 3.87, "B2GP-PLYP-D3(BJ)": 4.78, "CCSD(T)": 4.67}, "agreement": "They agree on its sign, and span 0.91 eV (19% of ωB97M-V's).", "of_which_eV": {"spin–orbit": 0.01}}, "the_ion's_relaxation_from_the_neutral's_structure_in_ωB97M-V_eV": -0.4, "the_extra_electron's_orbital_in_the_relaxed_anion_in_ωB97M-V": {"percent_on": {"Co 3d": 86, "Cl 3p": 9, "F 2p": 5}, "rms_radius_Å": 1.1, "without_that_electron_it_is_a": "quintet"}}, "breaking": {"a_threshold_is": "The least energy that an electron has to bring, for two parts at rest in their lowest forms. An ion can appear later than that, since no barrier or rate of breaking is calculated, and attachment happens only at the molecule's resonances, which aren't calculated either. A negative threshold means that the step gives out energy. To break a bond into neutrals or an ion pair, an electron usually has to excite the molecule first, which can take several eV more than the energy given. Only the breaks that are listed were calculated, and another, such as one within a ligand or the loss of H2 or HX, may need less.", "breaks": [{"parts": [{"species": "CoFCl", "name": "chlorofluorocobalt", "spins": {"CoFCl": "quartet", "CoFCl⁺": "quintet", "CoFCl⁻": "triplet"}, "in_ωB97M-V_eV": {"adiabatic ionisation energy": 10.9, "adiabatic electron affinity": 2.31}}, {"species": "F", "name": "fluorine atom", "spins": {"F": "doublet", "F⁺": "triplet", "F⁻": "singlet"}, "in_ωB97M-V_eV": {"adiabatic ionisation energy": 17.43, "adiabatic electron affinity": 3.34}}], "thresholds": [{"bond dissociation energy at 0 K": "CoF2Cl → CoFCl + F", "eV": {"ωB97M-V": 2.86, "PBE0-D3(BJ)": 3.0, "r²SCAN-D4": 3.71, "B2GP-PLYP-D3(BJ)": 2.76, "CCSD(T)": 3.1}, "agreement": "They agree on its sign, and span 0.95 eV (33% of ωB97M-V's).", "of_which_eV": {"zero-point": -0.06, "spin–orbit": -0.01}}, {"dissociative ionisation": "e⁻ + CoF2Cl → CoFCl⁺ + F + 2 e⁻", "eV": {"ωB97M-V": 13.76, "PBE0-D3(BJ)": 13.58, "r²SCAN-D4": 13.77, "B2GP-PLYP-D3(BJ)": 13.64, "CCSD(T)": 13.84}, "agreement": "They agree on its sign, and span 0.26 eV (2% of ωB97M-V's).", "of_which_eV": {"zero-point": -0.06, "spin–orbit": 0.0}, "dissociation_energy_of_CoF2Cl⁺_into_these_in_ωB97M-V_eV": 1.86}, {"dissociative ionisation": "e⁻ + CoF2Cl → CoFCl + F⁺ + 2 e⁻", "eV": {"ωB97M-V": 20.29, "PBE0-D3(BJ)": 20.43, "r²SCAN-D4": 21.23, "B2GP-PLYP-D3(BJ)": 20.13, "CCSD(T)": 20.42}, "agreement": "They agree on its sign, and span 1.10 eV (5% of ωB97M-V's).", "of_which_eV": {"zero-point": -0.06, "spin–orbit": -0.01}, "dissociation_energy_of_CoF2Cl⁺_into_these_in_ωB97M-V_eV": 8.39}, {"dissociative attachment": "e⁻ + CoF2Cl → CoFCl⁻ + F", "eV": {"ωB97M-V": 0.55, "PBE0-D3(BJ)": 0.83, "r²SCAN-D4": 1.29, "B2GP-PLYP-D3(BJ)": 0.64, "CCSD(T)": 0.84}, "agreement": "They agree on its sign, and span 0.74 eV (135% of ωB97M-V's).", "of_which_eV": {"zero-point": -0.07, "spin–orbit": -0.01}, "dissociation_energy_of_CoF2Cl⁻_into_these_in_ωB97M-V_eV": 4.7}, {"dissociative attachment": "e⁻ + CoF2Cl → CoFCl + F⁻", "eV": {"ωB97M-V": -0.47, "PBE0-D3(BJ)": -0.22, "r²SCAN-D4": 0.42, "B2GP-PLYP-D3(BJ)": -0.59, "CCSD(T)": -0.25}, "agreement": "They disagree on its sign, and span 1.01 eV (215% of ωB97M-V's).", "of_which_eV": {"zero-point": -0.06, "spin–orbit": 0.0}, "dissociation_energy_of_CoF2Cl⁻_into_these_in_ωB97M-V_eV": 3.68}, {"ion pair": "e⁻ + CoF2Cl → CoFCl⁺ + F⁻ + e⁻", "eV": {"ωB97M-V": 10.42, "PBE0-D3(BJ)": 10.36, "r²SCAN-D4": 10.49, "B2GP-PLYP-D3(BJ)": 10.29, "CCSD(T)": 10.49}, "agreement": "They agree on its sign, and span 0.20 eV (2% of ωB97M-V's).", "of_which_eV": {"zero-point": -0.06, "spin–orbit": 0.0}}]}, {"parts": [{"species": "CoF2", "name": "cobalt difluoride", "spins": {"CoF2": "quartet", "CoF2⁺": "quintet", "CoF2⁻": "triplet"}, "in_ωB97M-V_eV": {"adiabatic ionisation energy": 11.25, "adiabatic electron affinity": 1.95}}, {"species": "Cl", "name": "chlorine atom", "spins": {"Cl": "doublet", "Cl⁺": "triplet", "Cl⁻": "singlet"}, "in_ωB97M-V_eV": {"adiabatic ionisation energy": 12.99, "adiabatic electron affinity": 3.59}}], "thresholds": [{"bond dissociation energy at 0 K": "CoF2Cl → CoF2 + Cl", "eV": {"ωB97M-V": 1.87, "PBE0-D3(BJ)": 2.07, "r²SCAN-D4": 2.72, "B2GP-PLYP-D3(BJ)": 1.71, "CCSD(T)": 2.01}, "agreement": "They agree on its sign, and span 1.01 eV (54% of ωB97M-V's).", "of_which_eV": {"zero-point": -0.04, "spin–orbit": -0.04}}, {"dissociative ionisation": "e⁻ + CoF2Cl → CoF2⁺ + Cl + 2 e⁻", "eV": {"ωB97M-V": 13.12, "PBE0-D3(BJ)": 13.09, "r²SCAN-D4": 13.25, "B2GP-PLYP-D3(BJ)": 13.04, "CCSD(T)": 13.17}, "agreement": "They agree on its sign, and span 0.21 eV (2% of ωB97M-V's).", "of_which_eV": {"zero-point": -0.03, "spin–orbit": -0.04}, "dissociation_energy_of_CoF2Cl⁺_into_these_in_ωB97M-V_eV": 1.22}, {"dissociative ionisation": "e⁻ + CoF2Cl → CoF2 + Cl⁺ + 2 e⁻", "eV": {"ωB97M-V": 14.86, "PBE0-D3(BJ)": 15.04, "r²SCAN-D4": 15.75, "B2GP-PLYP-D3(BJ)": 14.6, "CCSD(T)": 14.91}, "agreement": "They agree on its sign, and span 1.15 eV (8% of ωB97M-V's).", "of_which_eV": {"zero-point": -0.04, "spin–orbit": -0.02}, "dissociation_energy_of_CoF2Cl⁺_into_these_in_ωB97M-V_eV": 2.96}, {"dissociative attachment": "e⁻ + CoF2Cl → CoF2⁻ + Cl", "eV": {"ωB97M-V": -0.08, "PBE0-D3(BJ)": 0.24, "r²SCAN-D4": 0.62, "B2GP-PLYP-D3(BJ)": 0.04, "CCSD(T)": 0.12}, "agreement": "They disagree on its sign, and span 0.70 eV (875% of ωB97M-V's).", "of_which_eV": {"zero-point": -0.06, "spin–orbit": -0.04}, "dissociation_energy_of_CoF2Cl⁻_into_these_in_ωB97M-V_eV": 4.07}, {"dissociative attachment": "e⁻ + CoF2Cl → CoF2 + Cl⁻", "eV": {"ωB97M-V": -1.72, "PBE0-D3(BJ)": -1.45, "r²SCAN-D4": -0.85, "B2GP-PLYP-D3(BJ)": -1.8, "CCSD(T)": -1.52}, "agreement": "They agree on its sign, and span 0.95 eV (55% of ωB97M-V's).", "of_which_eV": {"zero-point": -0.04, "spin–orbit": 0.0}, "dissociation_energy_of_CoF2Cl⁻_into_these_in_ωB97M-V_eV": 2.43}, {"ion pair": "e⁻ + CoF2Cl → CoF2⁺ + Cl⁻ + e⁻", "eV": {"ωB97M-V": 9.54, "PBE0-D3(BJ)": 9.57, "r²SCAN-D4": 9.68, "B2GP-PLYP-D3(BJ)": 9.54, "CCSD(T)": 9.64}, "agreement": "They agree on its sign, and span 0.14 eV (1% of ωB97M-V's).", "of_which_eV": {"zero-point": -0.03, "spin–orbit": -0.01}}]}], "notes": ["In ωB97M-V the lowest dissociative ionisation here is e⁻ + CoF2Cl → CoF2⁺ + Cl + 2 e⁻, at 13.12 eV. It's the lowest in the other methods too.", "In ωB97M-V the lowest dissociative attachment here is e⁻ + CoF2Cl → CoF2 + Cl⁻, at -1.72 eV. It's the lowest in the other methods too."]}, "structures": [{"species": "CoF2Cl", "spin": "quintet", "⟨S²⟩_in_ωB97M-V": 6.01, "spins_relaxed": ["singlet", "triplet", "quintet"], "starts_relaxed": {"by the learned potential": 42, "by DFT": 16}, "in_ωB97X-D3(BJ)": {"parts": [{"part": "Co", "count": 1, "Hirshfeld_charge_e": 0.61, "Hirshfeld_spin": 3.06}, {"part": "F", "count": 2, "distances_Å": {"Co–F": 1.722}, "Hirshfeld_charge_e": -0.24, "Hirshfeld_spin": 0.29}, {"part": "Cl", "count": 1, "distances_Å": {"Co–Cl": 2.084}, "Hirshfeld_charge_e": -0.13, "Hirshfeld_spin": 0.35}], "angles_degrees": {"Cl–Co–F": [119], "F–Co–F": [122]}, "zero_point_energy_eV": 0.144, "harmonic_wavenumbers_cm⁻¹": "129 147 162 445 690 743", "atoms_Å": "Co 0.000 0.000 0.000; F 0.511 -1.616 0.300; F -1.648 0.478 0.139; Cl 1.418 1.426 -0.547"}}, {"species": "CoF2Cl⁺", "spin": "sextet", "⟨S²⟩_in_ωB97M-V": 8.77, "spins_relaxed": ["doublet", "quartet", "sextet"], "electronic_energies_of_other_low_spins_over_this_one_eV": {"quartet": {"ωB97M-V": 0.05, "PBE0-D3(BJ)": 0.06, "r²SCAN-D4": 0.07, "B2GP-PLYP-D3(BJ)": 0.06, "note": "This is a mixture of spins (⟨S²⟩ is 4.75 in ωB97M-V), so the pure quartet's gap may differ much."}}, "starts_relaxed": {"by the learned potential": 60, "by DFT": 24}, "in_ωB97X-D3(BJ)": {"parts": [{"part": "Co", "count": 1, "Hirshfeld_charge_e": 0.88, "Hirshfeld_spin": 3.17}, {"part": "F", "count": 2, "distances_Å": {"Co–F": 1.677}, "Hirshfeld_charge_e": -0.13, "Hirshfeld_spin": 0.37}, {"part": "Cl", "count": 1, "distances_Å": {"Co–Cl": 2.406}, "Hirshfeld_charge_e": 0.38, "Hirshfeld_spin": 1.09}], "angles_degrees": {"Cl–Co–F": [101, 102], "F–Co–F": [157]}, "zero_point_energy_eV": 0.135, "harmonic_wavenumbers_cm⁻¹": "80 89 136 266 726 874", "atoms_Å": "Co 0.000 0.000 0.000; F 1.004 -1.336 0.141; F -1.432 0.873 0.041; Cl 1.584 1.694 -0.641"}}, {"species": "CoF2Cl⁻", "spin": "quartet", "⟨S²⟩_in_ωB97M-V": 3.76, "spins_relaxed": ["doublet", "quartet"], "starts_relaxed": {"by the learned potential": 28, "by DFT": 9}, "in_ωB97X-D3(BJ)": {"parts": [{"part": "Co", "count": 1, "Hirshfeld_charge_e": 0.3, "Hirshfeld_spin": 2.71}, {"part": "F", "count": 2, "distances_Å": {"Co–F": 1.838}, "Hirshfeld_charge_e": -0.42, "Hirshfeld_spin": 0.1}, {"part": "Cl", "count": 1, "distances_Å": {"Co–Cl": 2.247}, "Hirshfeld_charge_e": -0.45, "Hirshfeld_spin": 0.08}], "angles_degrees": {"Cl–Co–F": [119], "F–Co–F": [122]}, "zero_point_energy_eV": 0.107, "harmonic_wavenumbers_cm⁻¹": "99 122 125 326 506 556", "atoms_Å": "Co 0.000 0.000 0.000; F 0.540 -1.724 0.335; F -1.755 0.518 0.162; Cl 1.529 1.523 -0.626"}}], "notes_on_the_results": {"doubts": ["The quartet of CoF2Cl⁺ lies too close to its sextet to be sure of its spin.", "In the reference determinant of CCSD(T), CoFCl⁻ is a mixture of spins (⟨S²⟩ is 2.19, against 2.00 for a pure triplet), which makes CCSD(T) and B2GP-PLYP-D3(BJ) less sure.", "In the reference determinant of CCSD(T), CoF2⁻ is a mixture of spins (⟨S²⟩ is 2.35, against 2.00 for a pure triplet), which makes CCSD(T) and B2GP-PLYP-D3(BJ) less sure.", "In B2GP-PLYP-D3(BJ), CoF2Cl⁻ at the neutral's structure slid away from the electronic state that it started in.", "The lowest state of CoF2Cl at the anion's structure differs from the anion's by more than one electron's orbital, so a spectrum's first strong band may be another's.", "In r²SCAN-D4 the adiabatic ionisation energy is above the vertical one, by up to 0.31 eV in electronic energy, which a method's own lowest structures and states couldn't give. These are single points on ωB97X-D3(BJ)'s, so at least one of the two values is poor there."]}, "run_times": ["search over shapes, conformers and spins, with the learned potential OrbMol-v2, 2 runs (3 to 4 atoms): 14 to 30 s each on 4 vCPUs (AMD EPYC).", "ωB97X-D3(BJ) relaxations of a neutral species, with its vibrations, and its single points in four functionals and with spin–orbit coupling, and its ions at that structure, its Hartree–Fock orbitals and its dipole in small fields, in PySCF, 5 runs (1 to 4 atoms): 14 to 2,109 s each on 4 vCPUs (AMD EPYC).", "CCSD(T) in a quadruple-zeta basis, in PySCF, 6 runs (4 atoms): 424 to 1,095 s each on 16 vCPUs (AMD EPYC, Intel Xeon).", "search over the ions' shapes, conformers and spins, with the learned potential OrbMol-v2, 3 runs (3 to 4 atoms): 17 to 38 s each on 4 vCPUs (AMD EPYC).", "ωB97X-D3(BJ) relaxations of a cation, with its vibrations, and its single points in four functionals and with spin–orbit coupling, in PySCF, 5 runs (1 to 4 atoms): 10 to 1,265 s each on 4 vCPUs (AMD EPYC).", "ωB97X-D3(BJ) relaxations of an anion, with its vibrations, and its single points in four functionals and with spin–orbit coupling, in PySCF, 5 runs (1 to 4 atoms): 13 to 633 s each on 4 vCPUs (AMD EPYC).", "CCSD(T) in a quadruple-zeta basis, in PySCF, 12 runs (3 atoms): 156 to 389 s each on 8 vCPUs (AMD EPYC).", "CCSD(T) in a quadruple-zeta basis, in PySCF, 6 runs (1 atoms): 6 to 10 s each on 4 vCPUs (AMD EPYC)."]}